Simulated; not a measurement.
{"formula": "YVO3", "space_group": "P2_1/c", "property": "orbital make-up of the electronic states", "method": {"name": "r²SCAN+U (U = 1 eV on V), with Löwdin's projections of the states", "program": "our DFT code", "known_error": "In our tests on eleven compounds of Cr to Ni, VASP's U, which acts on other orbitals than our DFT code's, gave the d states 1 to 9 points more of the valence edge, in one made the lowest empty state another band's, and moved the d states' centre up by up to 0.4 eV and the anion's p down by up to 0.6 in the five where those were compared, while another choice of orbitals often changes a share by 10 to 60% of itself."}, "notes": ["Our DFT code projects the states on free atoms' orbitals, made orthogonal by Löwdin's method, and our own script averages over energy, so counts and shares are approximate.", "A shell's centre is the mean energy of the middle 80% of its filled states, over all its element's atoms, and its marks are the means around their 10% and 90% points. Its count includes its share of the bonds, so a formally empty shell has one too.", "What a shell has below the lowest energy that is counted, as in the 2s bands of N, O and F, is left out, so its count can be short.", "Energies are from the valence-band top, and states are counted down to −12 eV. A shell may have gaps between its marks, so its centre is a mean and needn't be a level. Weight in a distant band can pull a mark far out, and the centre too.", "The U lowers the filled states of the shell that it acts on and raises the empty ones, so these figures depend on its size.", "The shares of the highest filled and the lowest empty state are means over any states that are degenerate with them. Those within 0.3 eV can differ, since a flatter band nearby can outweigh that state.", "The rest of the states lies in shells that aren't named, such as most elements' outer s, or in no orbital, as between the atoms. Most metals' empty p shells aren't projected on, so their neighbours' counts and shares take in part of that weight.", "The d shell of Y is wide enough to take in part of the neighbours' states, so its weight in the filled states can be too high.", "The remaining notes are on the crystal's structure and ground state.", "In our tests on oxides, the gap in r²SCAN with a U missed measured ones by 0.5 eV on average, and was about as often too wide as too narrow.", "r²SCAN+U can choose the wrong magnetic order, or give one to a crystal that really has none.", "With a U, an order of the d orbitals can distort a crystal far more than it really does."], "caution": "The crystal's structure or ground state is in some doubt; see the notes after the results.", "values": {"filled_shells": {"Y 4d": {"electrons_per_atom": 1.2, "centre_eV": -4.68, "lower_mark_eV": -6.1, "upper_mark_eV": -2.8}, "V 3d": {"electrons_per_atom": 3.1, "centre_eV": -2.45, "lower_mark_eV": -5.7, "upper_mark_eV": -0.1}, "O 2p": {"electrons_per_atom": 5.0, "centre_eV": -4.17, "lower_mark_eV": -5.9, "upper_mark_eV": -2.7}}, "shares_within_0.3_eV_of_the_valence_band_top_percent": {"V 3d": 76, "O 2p": 21, "Y 4d": 2, "the rest": 1}, "shares_within_0.3_eV_of_the_conduction_band_bottom_percent": {"V 3d": 84, "O 2p": 11, "Y 4d": 3, "the rest": 2}, "shares_of_the_highest_filled_state_percent": {"V 3d": 76, "O 2p": 22, "Y 4d": 1, "the rest": 1}, "shares_of_the_lowest_empty_state_percent": {"V 3d": 88, "O 2p": 7, "Y 4d": 3, "the rest": 1}}, "structure": {"cell": {"a": 7.526, "b": 5.284, "c": 5.652, "beta": 90.08}, "sites": [["Y", "4e", 0.2501, 0.0213, 0.4293], ["V", "2a", 0, 0, 0], ["V", "2b", 0.5, 0, 0], ["O", "4e", 0.0561, 0.1954, 0.6898], ["O", "4e", 0.2502, 0.6117, 0.5394], ["O", "4e", 0.4417, 0.185, 0.7016]], "relaxed_in": "r²SCAN+U (U = 1 eV on V)", "starting_structure": "a measured one from the Crystallography Open Database"}, "ground_state": {"method": "r²SCAN+U", "program": "our DFT code", "energy_above_hull_meV_per_atom": 0, "magnetic_order": "antiferromagnetic"}, "notes_on_the_results": {"notes": ["The remaining notes are on the crystal's structure and ground state.", "The crystal's structure is within 0.1 Å of space group Pnma.", "The crystal's relaxation began in space group Pnma with 20 atoms in the primitive cell, and didn't keep that symmetry.", "The electrons with a U may settle in several states, and this is the lowest that a search found in this cell."]}, "run_times": {"this_property": ["Our DFT code, r²SCAN+U single point with density of states (20 atoms, 100 k-points, 880-point k-mesh for the density of states, spin-polarised): 5.2 min on 16 vCPUs (Intel Xeon)."]}}